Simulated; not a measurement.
{"formula": "Mg2IrAg", "space_group": "P4/mmm", "property": "Mössbauer parameters", "of": {"nucleus": "193Ir"}, "method": {"name": "r²SCAN", "program": "dft", "known_error": "These runs use's own PAW data, which differ from the ground state's."}, "notes": ["Spin–orbit coupling is left out, which can move the gradients at and beside Ir. In our tests it moved some heavy elements' by next to nothing, and Bi's in Bi₂Se₃ by over half."], "caution": "The crystal's structure or ground state is in some doubt; see the notes after the results.", "values": {"sites": {"Ir": {"isomer_shift_mm_per_s": -0.23, "quadrupole_splitting_mm_per_s": 2.43, "Vzz_1e21_V_per_m2": 15.8, "asymmetry": 0, "Vzz_axis": "along c"}}}, "structure": {"cell": {"a": 3.166, "c": 6.499}, "sites": [["Mg", "2g", 0, 0, 0.2245], ["Ir", "1c", 0.5, 0.5, 0], ["Ag", "1d", 0.5, 0.5, 0.5]], "relaxed_in": "r²SCAN", "starting_structure": "a calculated one from the Open Quantum Materials Database"}, "ground_state": {"method": "r²SCAN", "program": "dft", "energy_above_hull_meV_per_atom": 0, "magnetic_order": "none"}, "notes_on_the_results": {"notes": ["The parameters are for atoms at rest. Velocities are for the γ ray of 73 keV. The splitting has the sign of eQVzz, for the ground level's tabulated quadrupole moment Q of +751 mb (Stone, IAEA, INDC(NDS)-0833, 2021).", "By Löwdin's projections in the DFT code, Ir's d orbitals hold 8.69 electrons, and dxy + dx²−y² − (dxz + dyz)/2 − dz² is −0.10, with z along the axis of Vzz. These counts move charge from anions to cations, so they compare only between sites with like neighbours, and to about 0.03 electron. A positive imbalance makes Vzz more positive, but uneven p orbitals, which aren't counted, often outweigh it.", "The isomer shift is against Ir metal, from the density at the nucleus by a straight line that is fitted to the measured shifts of 7 sites. So few sites make the known error itself unsure, and five of them are complex ions, which we calculated in salts of our own choice.", "The remaining notes are on the crystal's structure and ground state.", "Learned potentials relaxed some other structures of this formula and put them higher, and DFT didn't calculate them, so one may still be lower."]}, "run_times": {"this_property": ["r²SCAN single point with electric field gradients (4 atoms, 15,000 k-points): 71 s on 4 vCPUs (Intel Xeon).", "r²SCAN single point with electric field gradients on a coarser k-mesh as a check (4 atoms, 5,832 k-points): 63 s on 4 vCPUs (Intel Xeon).", "r²SCAN single point (4 atoms, 3,150 k-points): 14 s on 4 vCPUs (AMD EPYC).", "Together these used 9.9 vCPU-minutes."]}}